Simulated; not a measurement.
{"formula": "CdZn4O5", "space_group": "I-4m2", "property": "large polarons", "method": {"name": "r²SCAN, by Fröhlich's model and Feynman's solution of it, from the band masses, the Born charges and the vibrations at Γ", "program": "dft", "known_error": "In our tests on six simple semiconductors and halides, the electrons' coupling lay within 20% of the value that follows from measurements in five (listed by Devreese, arXiv:cond-mat/0004497) and was half of it in CuCl (whose measured phonon we took from memory), and holes, edges of d or f bands and compounds of Pb, Bi or Po weren't tested."}, "notes": ["Masses are in electron masses, at the polar phonons' energy from each band edge, and α is the Fröhlich coupling. The model leaves out short-range forces, which can trap a carrier whatever its α.", "The remaining notes are on the crystal's structure and ground state.", "The gap of an oxide of Zn, Cd, In or tetravalent Sn in r²SCAN is often half the real one."], "caution": "Some of these results are doubtful; see the notes after them.", "values": {"electron_frohlich_coupling": 0.56, "electron_polaron_binding_meV": 35, "electron_polaron_mass_m_e": 0.18, "hole_frohlich_coupling": null, "hole_polaron_binding_meV": null, "hole_polaron_mass_m_e": null, "mean_longitudinal_polar_phonon_meV": 63}, "structure": {"cell": {"a": 3.276, "c": 23.46}, "sites": [["Cd", "2a", 0, 0, 0], ["Zn", "4e", 0, 0, 0.2028], ["Zn", "4e", 0, 0, 0.3914], ["O", "2c", 0, 0.5, 0.25], ["O", "4f", 0, 0.5, 0.0615], ["O", "4f", 0, 0.5, 0.6557]], "relaxed_in": "r²SCAN", "starting_structure": "a calculated one, made by putting other elements into a structure from the Materials Project or the Crystallography Open Database and relaxing it with the learned potential PET-OMat"}, "ground_state": {"method": "r²SCAN", "program": "dft", "energy_above_hull_meV_per_atom": 38, "magnetic_order": "none"}, "notes_on_the_results": {"notes": ["ε∞ is 5.18 and ε₀ is 10.3, and 1/ε∞ − 1/ε₀, as a mean over directions, is 0.0962. The longitudinal polar modes that screen most lie at about 66 meV.", "Electrons, at Γ: the conductivity mass is 0.16, and α uses ⟨√m⟩² = 0.15. Summed over the polar modes, α is 0.56, and with a mean phonon of 63 meV the length √(ħ/2mω) is 19.9 Å. The polaron is bound by 35.4 meV, and its mass is 0.18.", "Holes, at Γ: the conductivity mass is 2.2, and α uses ⟨√m⟩² = 1.9, over 2 bands. Summed over the polar modes, α is 1.96, and with a mean phonon of 63 meV the length √(ħ/2mω) is 5.7 Å. The polaron is bound by 127 meV, and its mass is 3.2. The bands' mixing, which is left out, would make the polaron heavier. By direction and band, the masses run from about 0.65 to 5.0 or more, so one mass stands for them only roughly. So heavy a carrier, with so short a length, may really be a small polaron, which this model doesn't describe. The band is no ellipsoid, and by a rough estimate its warping could change the polaron's mass by a tenth to a fifth. None of these numbers for the holes counts as a value, since in r²SCAN another valley, or a flat stretch of the band, lies within 0.05 eV of their edge, and the model leaves that out. By another interpolation of the bands, summed over the whole zone with any other valleys, the conductivity mass is about 1.9 instead.", "Each band within 0.12 eV of an edge is calculated out to 0.4 Å⁻¹ from it, and interpolated smoothly between the calculated directions. The conductivity mass is from the carriers' mean squared speed in those bands, by Boltzmann's weights. Their kT is set to two fifths of the phonons' energy, so that a parabolic band's current would be carried at that energy.", "For the coupling and the range of masses, a band is taken as a parabola in each direction, which understates α and the polaron's mass where it flattens further out. Where it doesn't reach the phonons' energy, the parabola is fitted where it comes nearest to that, and is rough. In the coupling, a split-off band counts by its Boltzmann factor at 300 K, or is left out if it's over 0.04 eV away and flat in some direction. A polaron's mass is the conductivity mass times the factor that Feynman's whole solution gives for the ellipsoid that best fits its band.", "With so narrow a calculated gap, ε∞ and a light band's mass can be far off, and the polarons' values with them."]}, "run_times": {"this_property": ["r²SCAN DFPT Γ-point phonons, permittivity and Born charges with their ground state (10 atoms, 288 k-points, 1,944-point k-mesh for the density and further k-points of its own for the field's response): 9.3 min on 4 vCPUs (Intel Xeon 6975P-C).", "r²SCAN single point with band energies (10 atoms, 200 k-points, bands at 49 k-points): 8 s on 4 vCPUs (AMD EPYC).", "Together these used 38 vCPU-minutes."]}}